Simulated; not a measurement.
{"formula": "YWN3", "space_group": "P2_1/m", "property": "point defect", "of": {"defect": "Zr on Y's site"}, "method": {"name": "HSE06 supercell at one k-point, with the atoms held where r²SCAN left them after a search in PBEsol, and corrected for its size", "program": "VASP 6.6.1, with our DFT code for the band gap and the permittivities, and pydefect 0.10.1 for the correction"}, "notes": ["Charges from +1 to −1 were calculated, in a supercell of 80 atoms whose images lie 10.9 Å apart. There, at one mean-value k-point, away from Γ, VASP relaxed ten defect structures with PBEsol, and then, with r²SCAN, the best at each charge that the defect held. A relaxation stops, often at its first step in the second functional, once it is predicted to gain under 4 meV more in the first or 8 meV in the second, and that gain is counted. One that runs out of steps may have up to 50 meV left. The size correction (after Kumagai and Oba) uses a static permittivity of 13 to 24 by axis.", "Only the nearest neighbours are listed, so longer bonds may be left out.", "A shallow level's depth isn't the hybrid's own, since the model takes its mass and permittivity from the study in r²SCAN.", "The remaining notes are on the crystal's structure and ground state.", "The gap in r²SCAN is typically 20 to 30% too narrow, by our tests."], "caution": "Some of these results are doubtful; see the notes after them.", "structure": {"cell": {"a": 5.714, "b": 3.633, "c": 7.924, "beta": 108.28}, "sites": [["Y", "2e", 0.2015, 0.25, 0.3998], ["W", "2e", 0.3847, 0.25, 0.8197], ["N", "2e", 0.0728, 0.25, 0.6539], ["N", "2e", 0.5612, 0.25, 0.6637], ["N", "2e", 0.6324, 0.25, 0.0904]], "relaxed_in": "r²SCAN", "starting_structure": "a calculated one from the Materials Project"}, "values": {"host_band_gap_eV": 2.39, "stable_charges": [1, 0], "transition_levels": [{"charges": "+1/0", "above_valence_band_eV": 2.36, "below_conduction_band_eV": 0.03, "kind": "shallow donor"}]}, "ground_state": {"method": "r²SCAN", "program": "our DFT code", "energy_above_hull_meV_per_atom": 36, "magnetic_order": "none"}, "notes_on_the_results": {"notes": ["VASP then ran HSE06 on three of the defect's structures and on the perfect cell, with the atoms held. Those are the states that were stable in r²SCAN or might become so, with any other spin that lay lowest in PBEsol but that neither of the two could hold, and the hybrid hasn't tested any other charge. The valence-band top is the perfect cell's highest level, moved by r²SCAN's step from its k-point to the true top, and the gap of 2.4 eV is HSE06's by our DFT code. These values leave out spin–orbit coupling, which hardly changes the ground state's gap.", "As the Fermi level rises through the gap, the defect's charge goes from +1 to 0. (+1/0) is shallow: no deeper state of its electron was found, and a hydrogen-like model with a calculated band mass of 0.62 free-electron masses binds it by roughly 0.025 eV. No negative state was found to be stable in the gap.", "Counting from the valence-band top, the study from r²SCAN's energies, in the same gap, has (+1/0) shallow, about 0.025 eV from the conduction-band bottom by a hydrogen-like model.", "At a charge of +1, it has 6 N at 2.19 to 2.30 Å, where Y had 6 N at 2.35 to 2.43 Å.", "Where Zr has a partly filled d or f shell, its levels are less sure, since its structures and spins come from semilocal functionals, and a hybrid too can misplace such a shell. At a charge of −1 the extra electrons spread widely from each of the search's usual starting structures that settled in PBEsol, whose conduction band lies too low. So four distorted starting structures were relaxed again at a k-point where that band lies 0.18 eV higher. None gave a settled structure with those electrons localised in the gap. A DX centre isn't ruled out.", "The remaining notes are on the crystal's structure and ground state.", "The crystal lies 36 meV per atom above another structure of this formula, one from our own calculations in space group Pnma."], "on_the_method": {"known_error": "Twenty donors' levels were 0.13 eV from measured ones on average, but the eight deeper than 0.1 eV were 0.3 off and the worst 1.2."}}, "run_times": {"this_property": ["Our DFT code, r²SCAN single point (10 atoms, 60 k-points): 7 s on 4 vCPUs (AMD EPYC).", "Our DFT code, HSE06 single point with band energies (10 atoms, 60 k-points, bands at 1 k-point): 62 s on 16 vCPUs (AMD EPYC).", "Our DFT code, r²SCAN single point with band energies (10 atoms, 120 k-points, bands at 4 k-points): 9 s on 4 vCPUs (AMD EPYC).", "Our DFT code, r²SCAN DFPT Γ-point phonons, permittivity and Born charges with their ground state (10 atoms, 96 k-points, further k-points of its own for the field's response): 36 s on 16 vCPUs (AMD EPYC).", "pydefect, finite-size charge corrections, 14 runs: 2 to 5 s each on 4 vCPUs, summing to 48 s.", "Its runs, timed or not, include those on the perfect crystal, and the semilocal search for the defect's structures."]}}